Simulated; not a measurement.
{"property": "migration barrier, by several methods", "host": "Al2O3", "host_structure": "corundum", "defect": "interstitial Ge", "charge": 4, "unpaired_electrons": 0, "definition": "The highest point of the lowest path that was found on which the guest can travel without end in at least one direction, counted from the defect's lowest form (a form is a relaxed local minimum), at a fixed charge and spin. As for diffusion in equilibrium, the path needn't pass through that form, though a guest that starts there has to get out of it first. The guest may take a host atom's site while that atom stays beside it (within 3.3 Å for the lowest form, unless the path has a lower one, and about 4.7 Å on the way, or 0.3 Å more in the larger cell). It leaves out the energy to form the defect, and any trapping at others. That path is r²SCAN's, for travel in all three dimensions. A rough first look in r²SCAN tried the charges +4, +2 and 0. This one was taken as the lowest of those over part of the gap. It needn't be the stable one at a given Fermi level.", "in_every_method": "The structures are r²SCAN's, in fixed supercells on the host's r²SCAN lattice, and the other methods' values are at those. A method shares the doubts of those that it builds on. There is no zero-point, thermal or spin–orbit term, and the two functionals have no added dispersion term. The values are for supercells with no spin polarisation, and a state with opposite moments on two parts of the defect can be lower. A charged cell has a uniform background, and no correction, which would nearly cancel in a barrier.", "check_against_measurements": "The only measured barriers of interstitials in oxides were of H, Li and He in TiO₂, SnO₂ and In₂O₃. The methods agreed far better with each other than with those. The search can miss a lower form or path, which no later method would mend, and a measured barrier can include trapping or be along a harder direction.", "methods": [{"method": "r²SCAN", "program": "dft", "how": "Plane-wave PAW DFT, on the host's r²SCAN lattice, with the supercell fixed and all atoms free. Forms were relaxed from many starts and joined by climbing-image elastic bands, in r²SCAN at 420 eV, in 80 sites with one mean-value k-point. The search then went on from its low forms and hops in 270 sites with the Γ point. In all it took 202 relaxations and 159 bands in r²SCAN. r²SCAN's barrier is from single points on the deciding structures, at 520 eV with one mean-value k-point. Those runs were made earlier, and aren't among the times below.", "known_error": "It missed 5 measured barriers in oxides by 0.42 eV on average (at worst 1.16 too low).", "barrier_eV": 3.48}, {"method": "HSE06", "program": "dft", "how": "r²SCAN's value, plus the change from r²SCAN to HSE06 in self-consistent single points, in 80 sites at 520 eV with one mean-value k-point.", "known_error": "It missed 5 measured barriers in oxides by 0.44 eV on average (at worst 1.17 too low).", "barrier_eV": 3.42}, {"method": "RPA+ on r²SCAN's orbitals", "program": "dft", "how": "r²SCAN's value, plus the change from r²SCAN to exact exchange with random-phase correlation and a local short-range correction, evaluated once on r²SCAN's orbitals. That is for the whole cell of 80 sites at 500 eV, without the cores' correlation, at the one k-point (½, ½, 0).", "known_error": "It missed 5 measured barriers in oxides by 0.47 eV on average (at worst 1.16 too low). Another k-point moved its change by up to 0.24 eV in a test with a small gap, and by 0.03 or less in four others.", "barrier_eV": 3.64, "each_run_with_its_scf": ["5.1 minutes on 32 vCPUs, with 14 GiB", "5.5 minutes on 32 vCPUs, with 14 GiB"]}, {"method": "RPA+ on HSE06's orbitals", "program": "dft", "how": "HSE06's value, plus the change from HSE06 to exact exchange with random-phase correlation and a local short-range correction, evaluated once on HSE06's orbitals. That is for the whole cell of 80 sites at 500 eV, without the cores' correlation, at the one k-point (½, ½, 0).", "known_error": "It missed 5 measured barriers in oxides by 0.47 eV on average (at worst 1.16 too low). Other k-points moved its change by up to 0.05 eV in five hops in Si and Ge.", "barrier_eV": 3.63, "each_run_with_its_scf": ["7.6 minutes on 32 vCPUs, with 20 GiB", "6.6 minutes on 32 vCPUs, with 20 GiB"]}, {"method": "CCSD(T) embedded in RPA+", "program": "dft", "how": "The value in RPA+ on HSE06's orbitals, plus the change when coupled cluster with singles, doubles and perturbative triples replaces it for a region around the defect, in the same cell and at the same k-point. It keeps about 8 to 11 virtual natural orbitals for each occupied one, with an MP2 correction for more. The rest of the crystal stays in RPA+.", "known_error": "It missed 5 measured barriers in oxides by 0.46 eV on average (at worst 1.13 too low). A larger region or more virtual orbitals moved it by up to 0.03 eV in five simple closed-shell hops.", "why_null": "It wasn't run, since a region of whole shells, with all the nearest neighbours of the atoms that change, would have over about 48 occupied orbitals, the limit that was set for these machines' memory.", "barrier_eV": null}], "structures": {"about": "r²SCAN's places in the smaller cell, in Å, of the atoms near the change, at the minimum and then at the saddle, where like atoms are paired by nearness. The saddle needn't lie beside the minimum, so the arrows needn't show a single hop, and an atom's periodic image may be nearer to the guest than the place that is shown.", "unit_cell_ang": [[4.759, 0.0, 0.0], [-2.379, 4.121, 0.0], [0.0, 0.0, 12.995]], "supercell_ang": [[4.759, 8.242, 0.0], [-4.759, 8.242, 0.0], [0.0, -5.495, 8.663]], "atoms": ["Ge 0.00 0.00 0.00 → 0.35 -0.79 0.46", "Al 0.00 -2.72 0.51 → -0.06 -2.80 2.18", "Al -0.01 2.85 -2.06 → 0.00 0.20 -1.87", "Al -0.01 2.85 0.26 → 0.03 2.96 -1.47", "O 0.75 -1.41 -0.82 → 0.82 -1.25 -1.09", "O -0.72 -1.15 1.33 → -0.85 -1.28 1.55", "O 1.42 0.12 1.31 → 1.51 0.10 1.41", "O 0.71 4.16 -0.82 → 0.78 4.39 -0.78", "O -0.96 -4.06 1.33 → -0.94 -4.09 1.35", "O -0.72 4.14 -3.09 → -0.76 4.09 -2.90", "O -0.78 1.57 -3.07 → -0.72 1.47 -2.99", "O 1.47 2.79 -3.08 → 1.45 2.89 -2.94", "O -1.52 2.78 -0.82 → -1.62 2.69 -0.80", "O 1.67 -2.78 1.32 → 1.46 -2.48 1.25", "O -1.63 0.21 -0.79 → -1.48 0.11 -0.81", "O 0.79 1.53 -0.80 → 0.91 1.45 -0.91", "O -0.80 4.13 1.33 → -0.98 4.23 1.35", "O 1.51 2.88 1.32 → 1.61 2.93 1.31", "O 0.71 -4.17 3.46 → 0.71 -3.98 3.39", "O -0.73 1.49 1.32 → -0.74 1.31 1.50", "O 0.71 -3.91 -0.83 → 0.79 -3.98 -0.97", "O 1.62 0.00 -2.96 → 1.51 0.12 -3.07", "O -1.66 -2.52 3.44 → -1.51 -2.65 3.46", "O -0.93 -1.28 -2.99 → -0.81 -1.16 -3.00", "O -1.44 -2.64 -0.82 → -1.45 -2.59 -0.93", "O 0.94 -1.30 3.45 → 0.81 -1.32 3.49", "Al 0.01 2.85 2.57 → 0.00 2.83 2.16", "Al -0.01 0.07 -3.85 → -0.03 0.10 -4.22", "Al -0.01 -2.67 4.15 → 0.00 -2.60 4.62", "Al 0.01 0.07 2.74 → -0.10 0.22 2.88", "Al 2.31 -3.99 -0.01 → 2.29 -4.02 -0.04", "Al -2.32 -3.99 -0.01 → -2.25 -3.91 -0.02", "Al -0.01 -2.68 -2.20 → -0.01 -2.77 -2.07", "Al -0.02 5.60 -2.18 → 0.04 5.60 -2.12", "Al 0.00 -5.42 2.18 → -0.01 -5.53 1.92", "Al -2.40 1.46 -2.19 → -2.45 1.52 -2.16", "Al -2.37 -4.01 2.68 → -2.46 -4.11 2.62", "Al 2.42 1.46 -2.19 → 2.44 1.53 -2.18", "Al 0.00 5.67 0.52 → 0.01 5.57 0.53", "Al 2.39 -1.30 2.18 → 2.49 -1.29 2.27", "Al -2.48 1.45 0.53 → -2.26 1.43 0.52", "Al -2.38 -1.32 -1.68 → -2.43 -1.29 -1.65", "Al 2.47 1.44 0.51 → 2.34 1.51 0.43", "Al 2.35 -4.04 2.68 → 2.47 -4.11 2.70", "Al -2.42 -1.28 2.18 → -2.55 -1.27 2.23", "Al 2.40 -1.29 -1.68 → 2.55 -1.33 -1.71", "O -1.44 5.57 -0.81 → -1.45 5.57 -0.80", "O 1.67 -5.27 1.32 → 1.66 -5.23 1.32", "O -3.12 -2.80 1.31 → -3.10 -2.77 1.37", "O 3.07 2.71 -0.82 → 3.12 2.74 -0.83", "O 3.08 0.22 -0.82 → 3.08 0.20 -0.88", "O -1.49 -5.42 3.48 → -1.48 -5.45 3.41", "O -3.10 -0.05 -2.94 → -3.08 -0.01 -2.97", "Al -2.40 4.23 -3.85 → -2.43 4.27 -3.75", "Al 2.39 4.21 -3.85 → 2.41 4.23 -3.78"]}, "run_times": ["r²SCAN single point, in the DFT code, 2 runs (81 atoms): 7 to 8 s each on 16 vCPUs (AMD EPYC).", "HSE06 single point, in the DFT code, 2 runs (81 atoms): 18 to 19 s each on 16 vCPUs (AMD EPYC).", "RPA+ single point on r²SCAN's orbitals, in the DFT code, 2 runs (81 atoms): 306 to 330 s each on 32 vCPUs (AMD EPYC).", "RPA+ single point on HSE06's orbitals, in the DFT code, 2 runs (81 atoms): 396 to 459 s each on 32 vCPUs (AMD EPYC)."]}